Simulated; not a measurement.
{"formula": "KZnUN3", "space_group": "P2_1/m", "property": "Bader charges", "method": {"name": "r²SCAN, with Bader's analysis of the density", "program": "our DFT code", "known_error": "In our tests on over 100 crystals, our DFT code's and VASP's mean charges of an element differed by 0.01 e in the median, and by about 0.3 e at most, in perchlorates, where our DFT code's match a calculation with all the electrons."}, "notes": ["Sites are numbered by element in the order of the structure's list, and are given only where an element's atoms differ by 0.05 e or more.", "A Bader charge is not an oxidation state: in a salt it's usually smaller, and in an alloy it also counts how the atoms share the space.", "Our own script averages the atoms' charges, and gives any maximum of the density on a bond between two like atoms of a non-metal or metalloid to those atoms.", "The values leave out spin–orbit coupling.", "The remaining notes are on the crystal's structure and ground state.", "In our tests against measurement, r²SCAN bound U₂N₃ too strongly, by 0.12 to 0.15 eV per atom, though it had UN's formation energy right.", "The gap in r²SCAN is typically 20 to 30% too narrow, by our tests.", "With spin–orbit coupling a gap in r²SCAN is usually too narrow, so it needn't be nearer the real one than the gap without."], "values": {"mean_charges_e": {"K": 0.82, "Zn": 1.01, "U": 2.5, "N": -1.44}, "charges_of_unlike_sites_e": {"N1": -1.51, "N2": -1.4, "N3": -1.42}, "mean_basin_volumes_Å3": {"K": 21.6, "Zn": 13.4, "U": 16.1, "N": 17.2}}, "structure": {"cell": {"a": 6.924, "b": 3.54, "c": 8.901, "beta": 109.55}, "sites": [["K", "2e", 0.1603, 0.25, 0.2073], ["Zn", "2e", 0.8556, 0.25, 0.4425], ["U", "2e", 0.3629, 0.25, 0.8275], ["N", "2e", 0.0574, 0.25, 0.6605], ["N", "2e", 0.5755, 0.25, 0.2906], ["N", "2e", 0.665, 0.25, 0.021]], "relaxed_in": "r²SCAN", "starting_structure": "a calculated one from the Alexandria database"}, "ground_state": {"method": "r²SCAN", "program": "our DFT code", "energy_above_hull_meV_per_atom": 48, "magnetic_order": "none"}, "run_times": {"this_property": ["Our DFT code, r²SCAN single point with Bader charges (12 atoms, 192 k-points): 93 s on 4 vCPUs (Intel Xeon)."]}}